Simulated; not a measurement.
{"formula": "C15H6F4INO", "space_group": "P2_1", "property": "effective masses", "method": {"name": "r²SCAN+rVV10 without spin–orbit coupling or phonons, as the bare bands' conductivity masses, averaged over each edge's carriers at 300 K", "program": "The DFT code and BoltzTraP2 26.3.1"}, "notes": ["A carrier's mass is the harmonic mean over directions.", "The distance to the next band is the least at one k-point, among the states within 0.1 eV of the edge.", "Values are capped at 50 mₑ. A heavier mass is only rough, and the interpolation's noise can make it far too light.", "The remaining notes are on the crystal's structure and ground state.", "In a crystal of molecules, the gap in r²SCAN+rVV10 was typically 35 to 45% narrower than by G₀W₀ in our tests."], "structure": {"cell": {"a": 4.539, "b": 10.95, "c": 12.872, "beta": 90.36}, "sites": [["C", "2a", 0.0108, 0, 0.4791], ["C", "2a", 0.0129, 0.5955, 0.3517], ["C", "2a", 0.0689, 0.819, 0.963], ["C", "2a", 0.1055, 0.008, 0.5804], ["C", "2a", 0.205, 0.5809, 0.5604], ["C", "2a", 0.2219, 0.7912, 0.8735], ["C", "2a", 0.2244, 0.6749, 0.3871], ["C", "2a", 0.3091, 0.5792, 0.6649], ["C", "2a", 0.3257, 0.6852, 0.059], ["C", "2a", 0.323, 0.671, 0.4914], ["C", "2a", 0.3736, 0.253, 0.3705], ["C", "2a", 0.4389, 0.7009, 0.8781], ["C", "2a", 0.4626, 0.254, 0.4722], ["C", "2a", 0.4897, 0.6473, 0.975], ["C", "2a", 0.4935, 0.1667, 0.3023], ["H", "2a", 0.0647, 0.1002, 0.728], ["H", "2a", 0.1058, 0.9323, 0.4278], ["H", "2a", 0.276, 0.9467, 0.6079], ["H", "2a", 0.2131, 0.3176, 0.341], ["H", "2a", 0.3202, 0.7425, 0.3358], ["H", "2a", 0.3702, 0.3198, 0.5259], ["O", "2a", 0.3842, 0.168, 0.2004], ["N", "2a", 0.1174, 0.7683, 0.0538], ["I", "2a", 0.1721, 0.443, 0.7689], ["F", "2a", 0.1421, 0.4036, 0.0426], ["F", "2a", 0.166, 0.852, 0.7858], ["F", "2a", 0.306, 0.0609, 0.0148], ["F", "2a", 0.3777, 0.6341, 0.151]], "relaxed_in": "r²SCAN+rVV10", "starting_structure": "a measured one from the Crystallography Open Database"}, "values": {"electron_mass_mₑ": 5.8, "electron_masses_by_direction_mₑ": {"along a": 2.0, "along c": "over 50", "along b": "over 50"}, "electron_density_of_states_mass_mₑ": 9.6, "effective_density_of_conduction_states_at_300_K_per_cm3": 7.4e+20, "conduction_bottom_at": "Γ", "distance_to_the_next_conduction_band_eV": 0.0, "hole_mass_mₑ": 11, "hole_masses_by_direction_mₑ": {"along a": 7.1, "along b": 7.3, "along c": "over 50"}, "hole_density_of_states_mass_mₑ": 11, "effective_density_of_valence_states_at_300_K_per_cm3": 8.6e+20, "valence_top_at": "Γ", "distance_to_the_next_valence_band_eV": 0.0}, "ground_state": {"method": "r²SCAN+rVV10", "program": "dft", "energy_above_hull_meV_per_atom": 356, "magnetic_order": "none"}, "notes_on_the_results": {"notes": ["Electrons, whose edge lies at Γ: 1.98 mₑ along a, 200 along c and 210 along b, with a harmonic mean of 5.83. Their density-of-states mass, with all bands and valleys, is 9.57 mₑ. At the edge's own wavevector, the next band lies 0.01 eV higher. Among the states within 0.1 eV of the edge, that vertical distance falls to zero.", "Holes, whose edge lies at Γ: 7.07 mₑ along a, 7.29 along b and 290 along c, with a harmonic mean of 10.6. Their density-of-states mass, with all bands and valleys, is 10.5 mₑ. At the edge's own wavevector, the next band lies 0.12 eV lower. Among the states within 0.1 eV of the edge, that vertical distance falls to zero."], "on_the_method": {"known_error": "We have no test on crystals of molecules or on bands as narrow as its electrons' and holes', whose masses depend strongly on the functional, and whose real carriers often hop as small polarons."}}, "run_times": {"this_property": ["r²SCAN+rVV10 single point with band energies, 6 runs (56 atoms, 16 k-points): from 7 s (bands at 1 k-point) to 3.7 min (bands at 320 k-points) on 16 vCPUs, summing to 10 min.", "BoltzTraP2, band interpolation and Boltzmann transport (56 atoms, 6 bands, 453 irreducible k-points): 4 s on 4 vCPUs (AMD EPYC).", "Together these used 2.7 vCPU-hours."]}}